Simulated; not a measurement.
{"formula": "Co2TaAl", "space_group": "Fm-3m", "property": "magnetic moments under pressure", "method": {"name": "r²SCAN, from cells of slightly less and more volume with the shape and atoms relaxed, at 0 K", "program": "dft", "known_error": "In our tests of r²SCAN on three strongly magnetic metals, the net moment's fall with pressure was within 12% of the measured one in two of them, but three times too small in YFe₂, and in 29 crystals whose d ln m/d ln V was 1 or more, another meta-GGA found no magnetic order in half, and typically differed by a factor of two in the rest."}, "notes": ["The values leave out spin–orbit coupling.", "The remaining notes are on the crystal's structure and ground state.", "r²SCAN can give a metal moments that are too large, or that the real one lacks, and can choose the wrong order."], "values": {"log_moment_slope_with_log_volume": 1.12, "hydrostatic_bulk_modulus_GPa": 214}, "structure": {"cell": {"a": 5.921}, "sites": [["Co", "8c", 0.25, 0.25, 0.25], ["Ta", "4a", 0, 0, 0], ["Al", "4b", 0.5, 0.5, 0.5]], "relaxed_in": "r²SCAN", "starting_structure": "a calculated one from the Materials Project"}, "ground_state": {"method": "r²SCAN", "program": "dft", "energy_above_hull_meV_per_atom": 0, "magnetic_order": "ferromagnetic"}, "notes_on_the_results": {"notes": ["With 2% less and more volume (steps of 0.02 in ln V), and the shape and atoms relaxed, in the same magnetic order, the pressure changes by +4.46 and −4.09 GPa, which is a bulk modulus of 214 GPa.", "The integral of the spin density's size, which is 0.68 μB per atom, changes by −2.20% when squeezed and by +2.29% when stretched, so d ln m/d ln V is 1.12. The net moment doesn't change."]}, "run_times": {"this_property": ["r²SCAN relaxation in a fixed cell, 3 runs (4 atoms, 16×16×16 k-mesh, spin-polarised, 1 step): 9 to 17 s each on 16 vCPUs (AMD EPYC), summing to 36 s."]}}